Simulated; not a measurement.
{"formula": "Ca6Sb3P", "space_group": "P2_1/c", "property": "Mössbauer parameters", "of": {"nucleus": "121Sb"}, "method": {"name": "r²SCAN+rVV10", "program": "dft", "known_error": "In our tests its isomer shifts missed 16 measured ones by 0.5 mm/s on average, and its quadrupole couplings missed 83 measured ones of various elements, three of them Sb's, by 10% in the median."}, "notes": ["The parameters are for atoms at rest. Velocities are for the γ ray of 37.13 keV. The coupling is eQVzz, for the ground level's tabulated quadrupole moment Q of −543 mb (Stone, IAEA, INDC(NDS)-0833, 2021). A site's number counts its element's sites in the structure's order.", "The isomer shift is against InSb, from the density at the nucleus by a straight line that is fitted to the measured shifts of 16 sites. In our tests that line put InSb itself at +0.47 mm/s, and not at zero. How well it ranks similar crystals hasn't been tested.", "Spin–orbit coupling is left out, which can move the gradients at and beside Sb. In our tests it moved some heavy elements' by next to nothing, and Bi's in Bi₂Se₃ by over half.", "The remaining notes are on the crystal's structure and ground state.", "The gap in r²SCAN+rVV10 is typically 20 to 30% too narrow, by our tests."], "values": {"sites": {"Sb1": {"isomer_shift_mm_per_s": 1.46, "quadrupole_coupling_mm_per_s": -3.61, "Vzz_1e21_V_per_m2": 8.23, "asymmetry": 0.77, "Vzz_axis": "at 64° to its shortest bond (to Ca)"}, "Sb2": {"isomer_shift_mm_per_s": 1.25, "quadrupole_coupling_mm_per_s": 2.35, "Vzz_1e21_V_per_m2": -5.35, "asymmetry": 0.63, "Vzz_axis": "at 19° to its shortest bond (to Ca)"}}, "mean_isomer_shift_mm_per_s": 1.32}, "structure": {"cell": {"a": 7.567, "b": 8.06, "c": 13.065, "beta": 124.88}, "sites": [["Ca", "4e", 0.1358, 0.1812, 0.4381], ["Ca", "4e", 0.2479, 0.7037, 0.4268], ["Ca", "4e", 0.3985, 0.0689, 0.2601], ["Sb", "2a", 0, 0, 0], ["Sb", "4e", 0.2233, 0.0739, 0.7468], ["P", "2d", 0.5, 0, 0.5]], "relaxed_in": "r²SCAN+rVV10", "starting_structure": "a calculated one from the Alexandria database"}, "ground_state": {"method": "r²SCAN+rVV10", "program": "dft", "energy_above_hull_meV_per_atom": 63, "magnetic_order": "none"}, "notes_on_the_results": {"notes": ["By Löwdin's projections, Sb1's valence shell holds 1.56 s and 4.37 p electrons, of which the p orbital along the axis of Vzz holds 1.44 electrons, and the two across it 1.46 each on average; Sb2's valence shell holds 1.62 s and 4.33 p electrons, of which the p orbital along the axis of Vzz holds 1.45 electrons, and the two across it 1.44 each on average. These counts move charge from anions to cations, so they compare only between sites with like neighbours, and to about 0.03 electron. In our tests an imbalance of under 0.2 electron followed the gradient poorly. In a few test crystals an s electron was worth about −19 mm/s of shift, and a p electron +1."]}, "run_times": {"this_property": ["r²SCAN+rVV10 single point with electric field gradients (20 atoms, 72 k-points): 16 s on 16 vCPUs (AMD EPYC).", "r²SCAN+rVV10 single point (20 atoms, 72 k-points): 28 s on 16 vCPUs (AMD EPYC).", "Together these used 12 vCPU-minutes."]}}